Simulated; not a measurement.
{"what": "Modifying a surface, as before an etch: O replaced by 2 F, on a rearranged form of bare monoclinic HfO₂(001)", "coverage": "6 exchanges in the cell, which is 5.7 per nm², or 3/2 for each (1×1) cell of the unreconstructed face", "series": "The coverage changes, through 1, 3, 6, 9 and 12 in the cell.", "method": "Plane-wave PAW DFT in our DFT code, with a smooth cutoff centred on 570 eV, a Γ-centred 2×2 mesh, a dipole correction, and Gaussian smearing of 0.02 eV, extrapolated to zero. Slabs and gases were relaxed in r²SCAN+rVV10. RPBE, rev-vdW-DF2 and HSE06 are single points on the r²SCAN+rVV10 structures and lattice, and of those only rev-vdW-DF2 has dispersion. The cell keeps the untreated lattice, so a modified layer can be strained. Energies have no zero-point, thermal or spin–orbit terms, and none is a barrier. Each slab's energy had a search for lower electronic states, spin-polarised ones included (a lighter one in HSE06). Each gas is the lowest of a few shapes, in each functional's own lowest spin, which needn't be the measured ground state.", "starting_surface": "Hf₃₂O₆₄, over 105.5 Å². The slab was cut from the bulk crystal, with 4 trilayers, of which the lowest is held. Its back is bare and relaxed. All that, and any count in its name, describes the surface as it was first made. A further search with nothing added, on learned potentials and then in DFT, found a rearranged form, which is the start here. Its energy against the first, in eV a cell, is -0.35 in r²SCAN+rVV10, -0.07 in RPBE and -0.15 in rev-vdW-DF2. Back bonds broken: 2 Hf–O. New ones: 2 Hf–O. A real surface needn't have this form.", "search": "Basin hopping with short anneals, on the learned potentials PET-MAD-XS and PET-MAD-S (1.6), which have no spin, tried 14,678 structures, with the added atoms on the surface, in its bonds and beneath it. The lowest from a search that began on the surface as it was first made was a start and a candidate too. The lowest structures on like materials, from other starting surfaces and with other added elements were also tried here, first on a learned potential. The surface's own atoms could move, but none was added or lost beyond the exchange, which fixes only the net composition. A structure didn't count if a molecule had come off, if two like added atoms had bonded, if one lay among the held atoms, or if it stood over 6 Å above the starting top. DFT calculated 17 of them and relaxed 17, with PET-MAD-S choosing the optimiser's steps. The lowest in this cell needn't be the real surface's form, nor one that it can reach.", "known_errors": "This surface's values haven't been checked against measurements. On elemental metals, r²SCAN+rVV10 overbound 14 measured adatoms by a mean 12% of their bonds (0.41 eV), and RPBE erred by 5%. Against nine measured enthalpies of reactions among main-group gases, the bare electronic energies were off by a mean 2% (0.16 eV) in r²SCAN+rVV10, 8% in RPBE, 5% in rev-vdW-DF2 and 2% in HSE06. Against four of tungsten's fluorides, which also lack spin–orbit coupling, r²SCAN+rVV10 overbound by a mean 7% (0.9 eV). Removal energies haven't been checked against measurements, and aren't etch rates. They can jump by several eV between coverages, with how well the hole heals. Of about 1,600 whose remaining atoms another calculation also reached, a fifth were over 10% lower with the rest in its lowest known form. RPBE's removal energies can be far below the others'. In one test each on Si, TiN and HfO₂, relaxing the slabs in RPBE at its own volume raised them by 1, 5 and 19% (up to 0.65 eV), which closed under a fifth of that difference. A second search, twice as hard and from another seed, ended over 0.05 eV a cell above or below the first in 3 of 78 plain overlayers, and in 33 of 76 rebuilt layers. Those 33 differed by a median 3% of the mean reaction energy (0.04 eV), and four by over 10%. On the same structures and one k-point, VASP differed from our DFT code by a mean 0.7% in both 173 reaction energies (0.01 eV) and 100 removal energies (0.03 eV).", "lowest_structure_in_r²SCAN+rVV10": "The added atoms lie on the surface, and break none of its back bonds.", "reaction_energies_eV (negative is downhill)": [{"reaction": "O(surface) + 2 HF(g) → 2 F(surface) + H₂O(g)", "mean_from_the_starting_surface": {"r²SCAN+rVV10": -2.5, "RPBE": -1.77, "rev-vdW-DF2": -2.18, "HSE06": -2.18}, "methods_on_its_sign": "they agree", "mean_from_3_to_6_in_the_cell": {"r²SCAN+rVV10": -2.1, "RPBE": -1.41, "rev-vdW-DF2": -1.8, "HSE06": -1.81}}, {"reaction": "O(surface) + F₂(g) → 2 F(surface) + 1/2 O₂(g)", "mean_from_the_starting_surface": {"r²SCAN+rVV10": -5.64, "RPBE": -4.81, "rev-vdW-DF2": -5.17, "HSE06": -5.38}, "methods_on_its_sign": "they agree"}], "taking_off_an_atom": {"about": "The energy to take one atom of the surface into the gas, alone or with ligands from within 5 Å. PET-MAD-S ranked up to 12 unlike atoms that have enough within that reach, mostly with only their own and the nearest others, and DFT relaxed what the easiest of those left behind. That had no further search, so each value is an upper bound on its reaction's energy in this cell. A lone atom was taken from a modified site. Bonds and moves are net changes, since a like atom can drop into the hole. Only these products were tried.", "from_this_surface": [{"leaves_as": "HfF₄(g)", "its_unpaired_electrons_in_r²SCAN+rVV10": 0, "energy_eV": {"r²SCAN+rVV10": 4.99, "RPBE": 2.07, "rev-vdW-DF2": 4.05, "HSE06": 3.66}, "methods_on_the_sign": "they agree", "bonds_cut": {"Hf–O": 3, "Hf–F": 3}, "its_ligands": "It had 4 of its 4 ligands already.", "atoms_tried": 8, "largest_move_of_the_rest_Å": 0.56}]}, "the_modified_layer": {"about": "All in r²SCAN+rVV10, as means over each group. For the surface's own atoms, two numbers are the values before and after the modification. Bonds are judged by distance. A back bond joins two of the starting surface's atoms, other than H and terminal groups, and counts as broken once it's 25% longer or another atom has gone into it. ICOHP (more negative for a stronger covalent bond, and not a bond energy) and the bond order ICOBI come from our DFT code's own, still provisional projection, and compare only between bonds of the same elements. Bader's charges are left out where their basins are in doubt. Löwdin's depend on the projection, and show only trends.", "added_atoms": [{"atoms": "10 F, bonded to 2 Hf", "height_over_those_Å": 0.95, "Bader_charge_e": -0.75, "Löwdin_charge_e": -0.43, "F–Hf": {"length_Å": 2.095, "range_Å": [2.06, 2.15], "ICOHP_eV": -4.23, "ICOBI": 0.43}}, {"atoms": "2 F, bonded to 1 Hf", "height_over_those_Å": 1.69, "Bader_charge_e": -0.69, "Löwdin_charge_e": -0.42, "F–Hf": {"length_Å": 1.897, "ICOHP_eV": -7.32, "ICOBI": 0.87}}], "lowest_and_highest_added_atom_over_the_starting_top_Å": [-0.63, 0.92], "mean_distance_to_the_nearest_like_added_atom_Å": {"F": 2.54}, "the_surface's_atoms": [{"atoms": "4 Hf, bonded to 2 F of the added atoms", "rise_Å": -0.06, "Bader_charge_e": [2.64, 2.74], "change_of_Löwdin_charge_e": 0.1, "back_bonds_an_atom": {"before": 5.5, "kept": 4.5, "lost_in_the_exchange": 1.0}, "kept_back_bonds": {"to": "O", "length_Å": [2.123, 2.106], "ICOHP_eV": [-4.9, -4.99], "ICOBI": [0.606, 0.616]}}, {"atoms": "2 Hf, bonded to 3 F of the added atoms", "rise_Å": -0.06, "Bader_charge_e": [2.67, 2.81], "change_of_Löwdin_charge_e": 0.16, "back_bonds_an_atom": {"before": 6.0, "kept": 4.0, "lost_in_the_exchange": 2.0}, "kept_back_bonds": {"to": "O", "length_Å": [2.168, 2.12], "ICOHP_eV": [-4.01, -4.62], "ICOBI": [0.471, 0.555]}}, {"atoms": "2 Hf, bonded to 4 F of the added atoms", "rise_Å": 0.22, "Bader_charge_e": [2.64, 2.83], "change_of_Löwdin_charge_e": 0.18, "back_bonds_an_atom": {"before": 5.0, "kept": 3.0, "lost_in_the_exchange": 2.0}, "kept_back_bonds": {"to": "O", "length_Å": [2.115, 2.209], "ICOHP_eV": [-4.67, -3.95], "ICOBI": [0.572, 0.478]}}], "broken_back_bonds_in_the_cell": 0}, "levels_eV": {"about": "The edges are the highest filled and lowest empty levels on the mesh, from the vacuum over the top face. The whole slab's are often states of its untreated back, so the upper half's take only levels with a third or more of their weight above about the starting slab's middle, and can jump by 1 eV or more as a level crosses that share. They are a thin slab's, which may be surface states, and aren't the bulk's ionisation energy or electron affinity.", "edges": {"r²SCAN+rVV10": {"before": {"whole_slab": [-7.71, -3.46], "upper_half": [-8.09, -3.24]}, "after": {"whole_slab": [-8.39, -4.15], "upper_half": [-8.92, -3.88]}}, "HSE06": {"before": {"whole_slab": [-8.45, -3.1], "upper_half": [-8.83, -2.92]}, "after": {"whole_slab": [-9.2, -3.85], "upper_half": [-9.72, -3.53]}}}, "rise_of_the_vacuum_level_over_the_held_atoms'_potential": {"r²SCAN+rVV10": 0.69, "RPBE": 0.68, "rev-vdW-DF2": 0.65, "HSE06": 0.75}}, "other_structures": {"others_that_r²SCAN+rVV10_relaxed_to_within_0.01_to_0.2_eV_a_cell": 5}, "structure": {"about": "Relaxed in r²SCAN+rVV10, in Cartesian Å, and without its 57 deepest atoms.", "cell": [[10.179, 0.0, 0.0], [0.0, 10.368, 0.0], [0.0, 0.0, 29.0]], "added": ["F 9.65 0.82 12.94", "F 9.57 5.96 12.93", "F 7.94 9.00 12.17", "F 7.79 3.86 12.12", "F 2.67 9.25 12.12", "F 2.73 3.90 12.06", "F 2.60 1.40 11.97", "F 7.29 1.32 11.95", "F 7.25 6.51 11.92", "F 5.38 4.24 11.54", "F 0.29 9.24 11.44", "F 0.29 4.07 11.40"], "others": ["O 2.58 6.60 11.93", "O 5.45 9.44 11.50", "Hf 8.94 0.25 11.27", "Hf 8.92 5.46 11.22", "Hf 3.91 0.09 11.00", "Hf 3.76 5.43 10.97", "Hf 1.71 7.90 10.76", "Hf 6.67 8.11 10.72", "Hf 6.73 2.85 10.66", "Hf 1.69 2.75 10.65", "O 5.03 1.71 10.40", "O 0.04 6.77 10.37", "O 0.04 1.56 10.36", "O 5.09 6.81 10.34", "O 8.27 9.17 9.72", "O 8.29 3.95 9.70", "O 3.22 9.08 9.67", "O 3.16 3.93 9.64", "O 7.80 1.35 9.47", "O 7.85 6.49 9.45", "O 2.72 1.27 9.40", "O 2.74 6.46 9.35", "O 5.90 3.62 8.92", "O 0.86 8.72 8.89", "O 0.85 3.53 8.88", "O 5.93 8.76 8.86", "Hf 9.40 7.57 8.53", "Hf 9.38 2.37 8.50", "Hf 4.30 2.38 8.47", "Hf 4.33 7.55 8.45", "Hf 7.20 10.15 8.09", "Hf 7.21 4.99 8.09", "Hf 2.05 10.11 8.05"]}, "run_times": ["r²SCAN+rVV10 relaxation of the starting surface in our DFT code, with other functionals' single points, 2 runs (96 atoms): 621 to 896 s each on 16 vCPUs (AMD EPYC).", "r²SCAN+rVV10 relaxations of a gas in our DFT code, with other functionals' single points, 5 runs (2 to 5 atoms): 143 to 1,851 s each on 8 vCPUs (AMD EPYC).", "relaxations with the treatment undone, on the learned potential PET-MAD-S (1.6): 146 s on 16 vCPUs (Intel Xeon).", "HSE06 single points in our DFT code, from r²SCAN+rVV10's states, 2 runs (96 to 97 atoms): 2,019 to 3,992 s each on 32 vCPUs (AMD EPYC 9755, Intel Xeon).", "basin hopping on the learned potentials PET-MAD-XS and PET-MAD-S (1.6), 2 runs (102 atoms): 2,225 to 2,683 s each on 16 vCPUs (AMD EPYC).", "r²SCAN+rVV10 relaxations of a coverage's candidates in our DFT code, with other functionals' single points (102 atoms): 7,793 s on 16 vCPUs (Intel Xeon).", "relaxations with a learned potential, and not DFT, 3 runs (102 atoms): 1 to 2 s each on one shared H100.", "r²SCAN+rVV10 relaxations of the surfaces that products leave behind, in our DFT code, with other functionals' single points (97 atoms): 1,372 s on 16 vCPUs (Intel Xeon)."]}